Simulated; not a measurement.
{"formula": "Nd2OSeF2", "space_group": "P6_3/m", "property": "refractive index and optical absorption", "method": {"name": "r²SCAN by independent particles, moved to HSE06's gap, without excitons, local fields, phonons or spin–orbit coupling", "program": "our DFT code", "known_error": "We have no test with 4f electrons held in the core, and in our tests on 54 other crystals with direct gaps over 1.2 eV, it missed the refractive index measured below the gap by 3% on average."}, "notes": ["The 4f electrons of Nd are held in the core, so every transition from or to them is missing, and the real crystal can absorb light below these onsets.", "The onsets share the error of HSE06's gap. In our tests on six semiconductors with 4f electrons in the core, HSE06's gap was narrower than the measured one, mostly an edge of absorption, by 0.35 eV on average and by up to 0.6.", "The remaining notes are on the crystal's structure and ground state.", "Nd is calculated as trivalent, with its 4f electrons held in the core, so their moment and levels are left out. Its PAW file is pslibrary's, regenerated with an added f projector that was set by agreement with VASP.", "The gap in r²SCAN is usually too narrow, but the 4f levels that are left out, above all Pr's and Tb's, can really lie inside a wide gap, and make the real one narrower still."], "values": {"refractive_index_at_long_wavelengths": 2.12, "electronic_permittivity": 4.51, "refractive_index_at_589_nm": 2.2, "refractive_index_at_589_nm_by_polarisation": {"across c": 2.16, "along c": 2.28}, "birefringence_at_long_wavelengths": 0.099, "birefringence_at_589_nm": 0.121, "abbe_number": 21, "onset_of_direct_absorption_at_1_per_μm_eV": 3.87, "onset_above_band_gap_eV": 0.2, "onset_of_direct_absorption_at_10_per_μm_eV": 4.4, "direct_absorption_at_589_nm_per_μm": 0, "efficiency_of_an_ideal_solar_cell_0.5_μm_thick_by_direct_absorption_percent": 0.2}, "structure": {"cell": {"a": 13.825, "c": 3.89}, "sites": [["Nd", "6h", 0.0552, 0.289, 0.25], ["Nd", "6h", 0.1191, 0.6038, 0.25], ["O", "6h", 0.4272, 0.0149, 0.25], ["Se", "6h", 0.4861, 0.2813, 0.25], ["F", "6h", 0.0672, 0.7522, 0.25], ["F", "6h", 0.2097, 0.108, 0.25]], "relaxed_in": "r²SCAN", "starting_structure": "a calculated one from the Materials Project"}, "ground_state": {"method": "r²SCAN", "program": "our DFT code", "energy_above_hull_meV_per_atom": 0, "magnetic_order_without_4f_moments": "none"}, "notes_on_the_results": {"notes": ["Every transition is moved up by 0.50 eV, which makes the least direct gap 3.67 eV, as in HSE06. That is also its band gap.", "The transition across r²SCAN's least direct gap, at Γ, is forbidden or nearly so: its Kane energy 2|p|²/m is under 0.01 eV. The first transition at that point whose mean Kane energy is 1 eV or more lies 0.35 eV higher.", "Some polarisation reaches 1 per μm at 3.85 eV, and at 3.96 eV all of them do, a spread of 0.11 eV. By axis, it is first reached at 3.96 eV across c and 3.85 eV along c.", "Up to 11 eV, the mean ε₂, smoothed by 0.1 eV, has peaks of 6.7 at 5.7 eV and 6.3 at 7.1 eV."]}, "run_times": {"this_property": ["Our DFT code, HSE06 single point with band energies (36 atoms, 20 k-points, bands at 5 k-points): 6.9 min on 32 vCPUs (AMD EPYC).", "Our DFT code, r²SCAN single point with independent-particle optics (36 atoms, 28 k-points, 187 empty bands, k·p interpolation between the k-points): 18 min on 16 vCPUs (AMD EPYC).", "Our DFT code, r²SCAN single point with independent-particle optics (36 atoms, 28 k-points, 1 k-point for the optics, 122 empty bands): 71 s on 4 vCPUs (AMD EPYC).", "Together these used 8.4 vCPU-hours."]}}